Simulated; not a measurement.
{"formula": "La4GaAl", "space_group": "C2/m", "property": "relaxed structure and formation energy", "method": {"name": "r²SCAN", "program": "dft", "known_error": "On alloys and other crystals with few anions or none in our tests, it missed measured formation enthalpies by 0.05 eV per atom and volumes by 1.5% on average. Its competing phases and elements may have used any of our builds. Put on one zero, their energies agreed within 0.13 meV per atom in nine of ten, but about one magnetic run in fifty ended in another state."}, "notes": ["A learned potential took the relaxation's first steps, and DFT finished it. No distortion of lower symmetry was looked for, except any that an order of spins or orbitals brings, so the crystal may be unstable against one.", "The hull is built from a list of measured and predicted phases of these elements, in the same method. Most of those were relaxed by a learned potential and then loosely by DFT, which in a few left the potential's cell as it was.", "The states at the Fermi level are averaged over about 0.1 eV.", "A label such as La1 counts that element's sites, in the structure's order.", "The formation energy is relative to double hcp La, α-Ga and fcc Al.", "Our list of phases has no other structure of this formula, so none was compared."], "caution": "Some of these results are doubtful; see the notes after them.", "structure": {"cell": {"a": 11.626, "b": 3.779, "c": 8.738, "beta": 112.16}, "sites": [["La", "4i", 0.3508, 0, 0.6797], ["La", "4i", 0.3556, 0, 0.1738], ["Ga", "2a", 0, 0, 0], ["Al", "2c", 0, 0, 0.5]], "relaxed_in": "r²SCAN", "before_relaxation": {"source": "a calculated one from the Alexandria database", "space_group": "C2/m", "cell": {"a": 11.572, "b": 3.682, "c": 8.88, "beta": 112.47}, "sites": [["La", "4i", 0.3517, 0, 0.679], ["La", "4i", 0.3543, 0, 0.174], ["Ga", "2a", 0, 0, 0], ["Al", "2c", 0, 0, 0.5]]}}, "values": {"formation_energy_eV_per_atom": -0.356, "energy_above_hull_meV_per_atom": 59, "cohesive_energy_eV_per_atom": 4.05, "band_gap_eV": 0.0, "states_at_fermi_level_per_eV_per_atom": 0.74, "unenhanced_sommerfeld_coefficient_mJ_per_K2_per_mol_of_atoms": 1.74, "density_g_per_cm3": 6.09, "volume_Å3_per_atom": 29.63, "magnetic_order": "antiferromagnetic", "kind_of_order_is_decided_in_this_method": true, "net_moment_μB_per_formula_unit": 0.0, "dimensions_of_bonding": 3, "is_polar": false, "nearest_neighbours_Å": {"La–La": 3.16, "La–Ga": 3.26, "La–Al": 3.3}, "neighbours": {"La1": "7 La (1 at 3.16 and 6 at 3.64 to 3.78 Å), 2 Ga at 3.28 Å and 3 Al (2 at 3.33 and 1 at 3.78 Å)", "La2": "7 La (1 at 3.16 and 6 at 3.63 to 3.78 Å), 3 Ga (2 at 3.26 and 1 at 3.83 Å) and 2 Al at 3.30 Å", "Ga": "10 La (4 at 3.26, 4 at 3.28 and 2 at 3.83 Å) and 2 Ga at 3.78 Å", "Al": "10 La (4 at 3.30, 4 at 3.33 and 2 at 3.78 Å) and 2 Al at 3.78 Å"}, "lowest_mixture_of_other_formulas": [{"formula": "La3Al", "space_group": "P6_3/mmc", "share_of_atoms": 0.444, "formation_energy_eV_per_atom": -0.259, "structure_is_from": "the Materials Project"}, {"formula": "La5Ga3", "space_group": "P4/ncc", "share_of_atoms": 0.444, "formation_energy_eV_per_atom": -0.557, "structure_is_from": "the Materials Project"}, {"formula": "LaAl", "space_group": "Cmcm", "share_of_atoms": 0.111, "formation_energy_eV_per_atom": -0.466, "structure_is_from": "the Materials Project"}], "energy_above_that_mixture_meV_per_atom": 59}, "notes_on_the_results": {"notes": ["Only some starts reach its moments, and DFT often gives such a metal moments that the real one lacks, so this one's may not be real.", "In its magnetic order, a distortion strains the crystal by up to 0.4%, which is averaged out in the structure that is given."]}, "run_times": {"relaxation_and_ground_state": ["The learned potential PET-MAD, first guess at the structure, which DFT may not use (6 atoms): 14 s on 4 vCPUs (AMD EPYC).", "r²SCAN single point, 12 runs (6 atoms): from 11 s (54 k-points, spin-polarised) to 45 s (225 k-points, spin-polarised, light settings) on 4 vCPUs (AMD EPYC), summing to 5.4 min.", "r²SCAN single point, 10 runs (spin-polarised): from 13 s (12 atoms, 108 k-points, light settings) to 63 s (12 atoms, 270 k-points) on 16 vCPUs (AMD EPYC), summing to 4.6 min.", "r²SCAN relaxation, 5 runs: from 10 s (6 atoms, 240 k-points, 6 steps) to 84 s (12 atoms, 270 k-points, spin-polarised, 4 steps) on 16 vCPUs (AMD EPYC), summing to 3.5 min.", "r²SCAN single point with band energies (12 atoms, 270 k-points, bands at 357 k-points, spin-polarised): 1.7 min on 16 vCPUs (AMD EPYC).", "Together these used 3.0 vCPU-hours."]}}